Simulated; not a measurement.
{"formula": "NH4LiSO4", "space_group": "Pna2_1", "property": "point defect", "of": {"defect": "N vacancy"}, "method": {"name": "r²SCAN supercell at one k-point, searched from several starting structures in PBEsol, corrected for its size, and set against HSE06's band edges", "program": "VASP 6.6.1, with our DFT code for the band edges and the permittivity, and pydefect 0.10.1 for the correction", "known_error": "Seven anion vacancies' levels were 0.6 eV from measured ones on average; formation energies were 0.5 eV off for Schottky and Frenkel pairs, nearly all in halides, and a like calculation of neutral oxygen vacancies was 0.8 eV off."}, "notes": ["Charges from +3 to +1 were calculated, in a supercell of 88 atoms whose images lie 10.2 Å apart. There, at one mean-value k-point, away from Γ, VASP relaxed six defect structures with PBEsol, and then, with r²SCAN, the best at each charge that the defect held. A relaxation stops, often at its first step in the second functional, once it is predicted to gain under 4 meV more in the first or 8 meV in the second, and that gain is counted. One that runs out of steps may have up to 50 meV left. The size correction (after Kumagai and Oba) uses a static permittivity of 7.1 to 10.5 by axis.", "The remaining notes are on the crystal's structure and ground state.", "The gap in r²SCAN is typically 20 to 30% too narrow, by our tests."], "caution": "Some of these results are doubtful; see the notes after them.", "structure": {"cell": {"a": 8.744, "b": 9.087, "c": 5.27}, "sites": [["Li", "4a", 0.1827, 0.0876, 0], ["N", "4a", 0.0037, 0.279, 0.4853], ["H", "4a", 0.0089, 0.8229, 0.9063], ["H", "4a", 0.0305, 0.2682, 0.6732], ["H", "4a", 0.093, 0.333, 0.3957], ["H", "4a", 0.0961, 0.6615, 0.9604], ["S", "4a", 0.203, 0.919, 0.4974], ["O", "4a", 0.035, 0.9091, 0.4973], ["O", "4a", 0.2303, 0.2825, 0.8949], ["O", "4a", 0.2422, 0.4426, 0.2619], ["O", "4a", 0.2479, 0.5461, 0.8393]], "relaxed_in": "r²SCAN", "starting_structure": "a calculated one from the Materials Project"}, "values": {"stable_charges": null, "transition_levels": null, "formation_energy_with_fermi_level_at_valence_band_top_eV": null, "formation_energy_with_fermi_level_in_mid_gap_eV": null}, "ground_state": {"method": "r²SCAN", "program": "our DFT code", "energy_above_hull_meV_per_atom": 0, "magnetic_order": "none"}, "notes_on_the_results": {"notes": ["The band edges are HSE06's, by our DFT code, 7.2 eV apart. Aligned by the mean electrostatic potential, HSE06's valence-band top lies 0.84 eV below r²SCAN's, and its conduction-band bottom 0.36 eV above r²SCAN's, whose gap is 5.97 eV with the supercell's settings. Unless it is said below, a deep level stays put while those edges move, so its depth changes by that edge's shift.", "The defect's levels aren't settled, since at a charge of +1 the whole cell rearranged. Started from the same rearrangement, the perfect supercell gains nothing that matters in PBEsol, so the rearrangement is the defect's own, and reaches too far for this cell.", "The study goes on without counting those runs of the defect, so none of the numbers below is settled. As the Fermi level rises through the gap, the defect's charge goes from +1 to 0. (+1/0) lies 4.24 eV above the valence-band top and 2.93 eV below the conduction-band bottom: its electron traps itself on and around one S (one with 4 O neighbours). That comes from the closed shell's own orbital, counted from the band edge, which avoids the self-interaction that spreads such a carrier. This level moves with that edge, so HSE06's shift is no part of its depth. In our tests an electron that spreads this far over its neighbours came out up to 1 eV deeper than in HSE06, where that charge often wasn't stable.", "At a charge of +1, its 4 nearest H (at first 1.03 Å away) move by up to 0.8 Å outwards and 0.5 Å inwards. At a charge of 0 the defect has the trapped electron. 30% of its orbital is on one S, with 64% in all on three O nearby. The S's 4 bonds to O, of 1.44 to 1.62 Å, lengthen by between 0.05 and 0.30 Å. At one O, the angle between its two bonds opens from 145° to 166°.", "Formation energy, not settled: 3.56 eV with the Fermi level in mid-gap (−0.02 eV at the valence-band top and 4.22 eV at the conduction-band bottom), with a chemical potential, counted from the element at 0 K, of −0.36 eV for N, in equilibrium with elemental S, solid (H₅O₂)₂(SO₄) from the Materials Project, solid (H₅O₂)₂(SO₄)·4H₂O from the Materials Project and solid Li₂SO₄·H₂O from the Materials Project. By these energies the crystal can't form from H₂, N₂ and O₂ at 1000 K and 1 bar (−0.71 eV for H, −1.03 eV for N and −1.10 eV for O), so the growth that needs the least of those gases is taken, whether or not it is the best. Where the energy is below zero, the defect would form until it had moved the Fermi level.", "At a charge of 0 the defect can capture a hole from the valence-band top, which frees 4.24 eV. Its luminescence isn't settled, since its levels aren't, so these numbers are only for information. The atoms then move, by 4.1 amu^½ Å in mass-weighted distance, and give 3.37 eV to phonons, so the emission peaks at 0.87 eV. Of that relaxation, 0.58 eV is the correction for the cell's size, mostly for the ions' polarisation beyond it. The motion and its forces are only those within the cell. By the forces that set off that motion, the phonons' mean energy is 76 meV, and so the Huang–Rhys factor is 44. That makes the band 1.19 eV wide at half its height in the cold, and 1.26 eV at 300 K. The two states' parabolas cross 0.06 eV up, which is the classical barrier to capture without light. Any error in HSE06's gap passes into these energies.", "At a charge of +1 at least one starting structure didn't settle, or rearranged the whole cell, and is left out. No run was made at a negative charge, since the search stops where PBEsol shows no level of the defect's own for more electrons, so such a state isn't ruled out.", "These further numbers aren't settled. Another state at a charge of +1 isn't counted, since the whole cell rearranged. If it is counted, then by r²SCAN's own states, at +1, without the trapped one, the charge is +1 throughout the gap. The formation energy in mid-gap is then 3.37 eV, under the conditions of growth that favour the defect most.", "Another form of this crystal is 3 meV per atom lower, so this one may be unstable to a distortion that this supercell can't hold."]}, "run_times": {"this_property": ["Our DFT code, r²SCAN single point (44 atoms, 24 k-points): 18 s on 4 vCPUs (AMD EPYC).", "Our DFT code, r²SCAN single point (44 atoms, 90 k-points): 10 s on 16 vCPUs (AMD EPYC).", "Our DFT code, HSE06 single point (44 atoms, 18 k-points): 84 s on 16 vCPUs (AMD EPYC).", "Our DFT code, r²SCAN single point with band energies (44 atoms, 54 k-points, bands at 4 k-points): 12 s on 16 vCPUs (Intel Xeon).", "Our DFT code, r²SCAN DFPT Γ-point phonons, permittivity and Born charges with their ground state (44 atoms, 24 k-points, further k-points of its own for the field's response): 91 s on 16 vCPUs (AMD EPYC).", "pydefect, finite-size charge corrections, 13 runs: 2 to 5 s each on 4 vCPUs (AMD EPYC), summing to 34 s.", "Its runs, timed or not, include those on the perfect crystal, and any on an element, but not those behind its hull of competing phases."]}}